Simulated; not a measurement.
{"material": "amorphous SiO₂/largely crystalline HfO₂ with an oxide layer of Pr, at 3.6×10¹⁴ cations/cm²", "family": "thinner and thicker dipole layers between amorphous silica and largely crystalline hafnia", "design": {"dopant": "Pr", "codopant": null, "share": 50, "cations": 4}, "added_cations_1e14_per_cm2": {"Pr": 3.63}, "method": "Learned potentials made this structure. NEP89 quenched the two films, and PET-MAD relaxed them, and then, with every mass set to 25 u, melted the middle of the stack at 5000 K, held it at 3200 K for 4.5 ps, cooled it to 1400 K in 9 ps and then to 100 K, and relaxed it. r²SCAN in our DFT code at 500 eV (PAW, Γ point, dipole correction) then relaxed it for up to 12 steps, towards 0.12 eV/Å. Atoms tagged 0 stayed where the potentials put them, and those tagged 2 moved as one body. The undoped stacks' and crystalline oxides' values were calculated beforehand in our DFT code, with the same PAW files. A threshold shift is the vacuum step of a blank, which is the same stack with a layer of HfO₂, less this stack's. The learned potential is poor for open 4f shells, so it melted La in place of Pr, and only the DFT relaxation tells the two apart. There Pr is trivalent, with its 4f electrons held in the core, so their levels are left out of the gap. The blank's layer has as many cations as this one. What HSE06 adds to the blank is taken from a blank with eight. No cell was tested for whether bonds still join the silica to the hafnia.", "check_against_measurements": "At this dose the method failed its check. With La, Al and Y, mean shifts from the blank were 0.165 V off, where predicting no shift gives 0.166, though the three came out in the measured order. From the stack with no layer, which wasn't the check's zero, they were 0.05 V off. The measured values were interpolated or scaled from other doses, and the other elements and quantities are unchecked at this one. No measured shift was compared for Pr.", "limits": "There is no silicon channel, gate metal or fixed charge, and the layer was put at the interface by hand. The potentials have no explicit long-range electrostatics. PET-MAD's energies favour large dipoles more than r²SCAN's do, so it probably exaggerates differences between layers. The slab's free faces can set its gap. The melt's height is fixed by an assumed volume for each oxide, which the added thickness mostly repeats.", "note": "This is one small glass. Its step scatters from glass to glass by 0.6 to 1.2 V, depending on the layer, so only the mean of many is a prediction. A state's shares are as our DFT code divides it among the atoms, and another division would give other shares.", "caution": "Some of these results are doubtful; see the notes after them.", "zero_of_the_shifts": "The blank only adds HfO₂ to HfO₂, which should shift nothing, yet its vacuum step lies 0.21 ± 0.05 V from that of the stack with no layer, for an unknown cause. So the zero of these shifts is unsure by about that much, and those from the blank were mostly more negative than the measured ones.", "threshold_shift_of_all_cells_V": {"mean": -0.309, "standard_error": 0.072, "cells": 127, "mean_from_the_stack_with_no_layer": -0.095}, "r2SCAN": {"vacuum_step_hafnia_less_silica_eV": -1.669, "slab_gap_eV": 4.169, "highest_filled_state_shares": {"O": 0.94, "Si": 0.03, "Hf": 0.02, "Pr": 0.01}, "lowest_empty_state_shares": {"O": 0.51, "Si": 0.48, "Hf": 0.0, "Pr": 0.0}, "threshold_shift_V": 1.378, "largest_force_left_eV_per_angstrom": 0.202, "dopants": {"Pr": {"effective_coordination_number": 5.53, "oxygen_bond_angstrom": 2.405, "share_of_its_oxygens_on_Si": 0.55, "share_of_its_oxygens_on_Hf": 0.64}}, "Si_O_Si_bridges": 42, "oxygens_on_one_Si": 11, "O_O_bonds": 0}, "structure_from_the_learned_potentials": {"cell_angstrom": [10.5, 10.5, 28.0], "elements": "O O O O Si O O Si O Si O Si O O O O O Si Si O O Si Si Si O Si O O O Si O O O Si Si O O O Si O Si O O Si O Si O O Si O O O O O Si O O O O O O Si O Si Si O O O Si O O Si O O Hf O O O O O Hf O Hf Hf O O O Hf Hf O Hf Hf O O Hf Hf O O O O O O O O O Hf O O Hf Hf O O O O O O O Hf O O O Hf Hf Hf O Hf Hf O O O Hf O O O Hf O O O Hf O Hf O Hf O O O O O O Pr Pr O Pr Pr", "tags": "1110101011001110101010100111111101010000011100000000000110011100111100011122121222121121222221111111221212212122121121211121112222122112211121221111111111", "positions_angstrom": [[1.863, 6.045, 11.635], [7.548, 8.168, 9.841], [10.182, 3.967, 10.309], [5.884, 2.443, 5.63], [0.52, 0.67, 14.779], [0.564, 1.267, 5.545], [0.505, 7.757, 13.363], [8.22, 1.629, 8.43], [8.878, 5.965, 9.305], [4.692, 4.452, 11.957], [4.979, 0.571, 7.395], [3.121, 4.092, 7.813], [6.594, 9.612, 11.98], [2.798, 7.646, 9.895], [0.553, 5.092, 13.792], [8.508, 2.124, 5.39], [10.002, 10.366, 13.754], [9.2, 8.319, 6.007], [3.312, 8.302, 8.516], [8.0, 7.351, 5.401], [5.71, 0.984, 9.939], [5.835, 0.018, 8.648], [7.517, 8.411, 11.489], [1.862, 1.843, 8.907], [3.276, 1.653, 5.761], [2.963, 6.108, 10.42], [8.533, 1.903, 9.984], [2.955, 5.031, 9.181], [9.819, 6.22, 11.697], [0.614, 6.276, 12.643], [7.903, 4.606, 11.477], [9.043, 8.908, 11.91], [7.012, 6.582, 7.678], [9.188, 5.175, 10.65], [3.934, 6.487, 6.3], [0.545, 2.387, 14.962], [9.583, 1.3, 7.627], [5.411, 6.386, 5.605], [4.66, 1.943, 6.58], [0.157, 7.94, 5.358], [6.974, 6.236, 6.077], [9.309, 3.003, 16.966], [3.19, 1.824, 9.845], [7.31, 5.475, 12.732], [1.915, 0.639, 7.816], [9.534, 1.0, 6.023], [1.792, 3.168, 7.945], [2.84, 7.321, 5.44], [8.152, 7.243, 8.638], [7.395, 0.229, 8.242], [2.162, 9.77, 5.555], [4.149, 7.168, 7.741], [7.429, 4.682, 5.759], [3.195, 5.057, 6.525], [1.643, 8.293, 5.938], [4.402, 1.122, 12.205], [4.385, 5.833, 11.146], [9.048, 9.944, 5.756], [7.467, 2.858, 7.672], [7.133, 7.004, 12.23], [5.162, 3.283, 10.933], [9.951, 2.404, 10.699], [4.41, 3.12, 7.669], [1.981, 0.748, 6.17], [4.536, 1.782, 10.752], [0.657, 1.637, 9.954], [4.618, 9.301, 8.916], [8.147, 2.622, 14.71], [7.337, 3.072, 6.064], [9.196, 7.953, 7.61], [1.437, 8.235, 7.534], [9.679, 8.759, 13.418], [5.612, 8.422, 16.862], [0.549, 8.412, 18.955], [2.273, 0.467, 22.214], [0.52, 6.866, 22.638], [3.923, 2.274, 15.228], [2.276, 9.714, 20.63], [6.52, 0.662, 14.839], [5.774, 9.721, 20.626], [9.272, 0.468, 22.212], [5.773, 7.194, 20.827], [9.286, 9.649, 18.398], [5.773, 0.471, 22.211], [7.583, 8.595, 19.016], [10.424, 0.344, 16.278], [5.773, 1.944, 20.821], [7.218, 1.738, 16.322], [7.524, 8.308, 21.11], [7.524, 4.425, 22.583], [5.773, 5.72, 22.215], [0.524, 3.053, 21.112], [4.024, 4.425, 22.587], [0.529, 3.259, 18.992], [9.553, 3.996, 14.955], [0.632, 1.935, 17.383], [3.994, 5.905, 18.875], [4.029, 3.338, 18.916], [7.623, 5.735, 18.132], [3.415, 3.96, 12.764], [0.523, 4.423, 22.583], [9.274, 7.189, 20.817], [1.999, 0.196, 14.466], [7.526, 6.868, 22.637], [5.299, 0.69, 17.381], [7.524, 3.058, 21.109], [2.273, 7.186, 20.824], [8.565, 8.26, 14.43], [4.022, 8.306, 21.114], [9.194, 4.486, 18.449], [7.523, 9.676, 22.585], [0.522, 9.673, 22.581], [7.535, 3.378, 19.036], [2.273, 1.936, 20.822], [0.359, 0.463, 18.771], [4.028, 8.769, 18.912], [4.021, 6.866, 22.642], [5.906, 4.66, 18.402], [9.274, 1.939, 20.823], [5.936, 3.188, 16.954], [7.798, 0.319, 17.703], [2.281, 4.689, 18.555], [4.022, 3.057, 21.112], [4.007, 7.161, 17.349], [0.5, 5.767, 18.707], [2.113, 9.724, 18.539], [2.273, 5.717, 22.216], [5.772, 4.472, 20.628], [4.022, 1.616, 22.638], [4.024, 9.675, 22.587], [4.049, 2.193, 17.189], [7.522, 1.618, 22.636], [9.271, 9.717, 20.627], [9.425, 8.19, 17.018], [5.961, 9.634, 18.401], [9.274, 4.466, 20.626], [0.523, 1.615, 22.641], [2.538, 0.857, 17.516], [0.575, 7.072, 17.228], [2.18, 3.326, 17.039], [9.273, 5.719, 22.21], [2.361, 5.908, 16.763], [0.524, 8.303, 21.109], [2.275, 4.465, 20.631], [8.17, 5.333, 14.114], [5.858, 4.83, 13.04], [9.789, 5.478, 16.411], [2.233, 8.387, 17.009], [5.338, 5.804, 16.686], [7.552, 7.017, 16.019], [2.616, 4.125, 14.743], [9.684, 2.159, 12.24], [4.225, 0.228, 14.181], [7.723, 1.018, 12.774]]}, "structure_after_r2SCAN": {"cell_angstrom": [10.5, 10.5, 28.0], "elements": "O O O O Si O O Si O Si O Si O O O O O Si Si O O Si Si Si O Si O O O Si O O O Si Si O O O Si O Si O O Si O Si O O Si O O O O O Si O O O O O O Si O Si Si O O O Si O O Si O O Hf O O O O O Hf O Hf Hf O O O Hf Hf O Hf Hf O O Hf Hf O O O O O O O O O Hf O O Hf Hf O O O O O O O Hf O O O Hf Hf Hf O Hf Hf O O O Hf O O O Hf O O O Hf O Hf O Hf O O O O O O Pr Pr O Pr Pr", "tags": "1110101011001110101010100111111101010000011100000000000110011100111100011122121222121121222221111111221212212122121121211121112222122112211121221111111111", "positions_angstrom": [[1.877, 6.034, 11.489], [7.418, 8.072, 9.828], [10.209, 3.921, 10.072], [5.884, 2.443, 5.63], [0.923, 0.186, 14.239], [0.564, 1.267, 5.545], [0.475, 7.502, 13.303], [8.22, 1.629, 8.43], [9.014, 6.032, 9.231], [4.72, 4.488, 11.702], [4.979, 0.571, 7.395], [3.121, 4.092, 7.813], [6.39, 9.356, 11.986], [2.792, 7.695, 9.865], [0.774, 4.774, 13.586], [8.508, 2.124, 5.39], [10.11, 10.112, 13.384], [9.2, 8.319, 6.007], [3.306, 8.326, 8.482], [8.0, 7.351, 5.401], [5.776, 1.004, 9.908], [5.835, 0.018, 8.648], [7.368, 8.196, 11.472], [1.862, 1.843, 8.907], [3.276, 1.653, 5.761], [3.006, 6.154, 10.345], [8.584, 1.823, 10.012], [2.985, 5.043, 9.154], [9.823, 5.982, 11.699], [0.684, 6.042, 12.559], [7.863, 4.507, 11.143], [8.893, 8.726, 11.834], [7.012, 6.582, 7.678], [9.227, 5.111, 10.493], [3.934, 6.487, 6.3], [0.857, 1.874, 14.458], [9.583, 1.3, 7.627], [5.411, 6.386, 5.605], [4.66, 1.943, 6.58], [0.157, 7.94, 5.358], [6.974, 6.236, 6.077], [9.648, 2.14, 16.607], [3.212, 1.784, 9.81], [7.36, 5.202, 12.532], [1.915, 0.639, 7.816], [9.534, 1.0, 6.023], [1.792, 3.168, 7.945], [2.84, 7.321, 5.44], [8.152, 7.243, 8.638], [7.395, 0.229, 8.242], [2.162, 9.77, 5.555], [4.149, 7.168, 7.741], [7.429, 4.682, 5.759], [3.195, 5.057, 6.525], [1.643, 8.293, 5.938], [4.632, 1.34, 12.116], [4.462, 5.972, 11.053], [9.048, 9.944, 5.756], [7.467, 2.858, 7.672], [7.114, 6.779, 12.212], [5.156, 3.425, 10.558], [9.991, 2.434, 10.667], [4.41, 3.12, 7.669], [1.981, 0.748, 6.17], [4.612, 1.892, 10.622], [0.699, 1.601, 10.005], [4.62, 9.312, 8.909], [8.272, 2.135, 14.465], [7.337, 3.072, 6.064], [9.196, 7.953, 7.61], [1.437, 8.235, 7.534], [9.65, 8.486, 13.295], [5.934, 7.748, 16.466], [0.91, 7.606, 18.575], [2.625, -0.317, 21.824], [0.873, 6.082, 22.248], [4.172, 1.59, 14.892], [2.629, 8.93, 20.24], [6.766, 0.142, 14.6], [6.126, 8.937, 20.236], [9.624, -0.316, 21.822], [6.126, 6.41, 20.437], [9.617, 8.813, 18.064], [6.125, -0.313, 21.82], [7.906, 7.782, 18.621], [11.068, -0.339, 15.735], [6.125, 1.16, 20.43], [7.553, 1.104, 16.14], [7.876, 7.524, 20.72], [7.876, 3.642, 22.193], [6.125, 4.936, 21.825], [0.877, 2.27, 20.722], [4.377, 3.641, 22.197], [0.87, 2.481, 18.633], [9.781, 3.386, 14.415], [0.986, 1.16, 17.02], [4.328, 5.174, 18.49], [4.364, 2.6, 18.551], [8.007, 4.961, 17.83], [3.39, 3.988, 12.386], [0.876, 3.64, 22.193], [9.626, 6.405, 20.427], [2.293, -0.308, 13.64], [7.879, 6.084, 22.247], [5.767, 0.099, 17.213], [7.876, 2.274, 20.719], [2.626, 6.402, 20.434], [8.546, 8.066, 14.332], [4.374, 7.522, 20.724], [9.546, 3.672, 18.039], [7.876, 8.892, 22.195], [0.874, 8.889, 22.191], [7.876, 2.55, 18.612], [2.626, 1.153, 20.432], [0.684, -0.351, 18.33], [4.382, 7.995, 18.524], [4.373, 6.082, 22.252], [6.251, 3.943, 18.041], [9.627, 1.156, 20.432], [6.214, 2.545, 16.576], [8.211, -0.494, 17.311], [2.643, 3.926, 18.18], [4.375, 2.273, 20.722], [4.362, 6.431, 16.96], [0.862, 4.984, 18.294], [2.46, 8.935, 18.144], [2.625, 4.933, 21.825], [6.125, 3.688, 20.238], [4.375, 0.833, 22.248], [4.377, 8.891, 22.197], [4.388, 1.461, 16.819], [7.874, 0.834, 22.246], [9.623, 8.933, 20.237], [9.819, 7.412, 16.638], [6.315, 8.906, 18.022], [9.626, 3.682, 20.236], [0.875, 0.831, 22.251], [2.95, 0.09, 17.222], [0.931, 6.274, 16.814], [2.498, 2.558, 16.699], [9.625, 4.936, 21.819], [2.747, 5.119, 16.332], [0.876, 7.519, 20.719], [2.628, 3.682, 20.241], [8.312, 4.883, 13.818], [5.893, 4.601, 12.842], [10.077, 4.671, 16.043], [2.572, 7.611, 16.609], [5.771, 5.14, 16.369], [7.869, 6.346, 15.781], [2.804, 3.401, 14.4], [9.747, 2.407, 12.255], [4.59, -0.295, 13.547], [7.953, 0.684, 12.648]]}, "notes_on_the_results": {"known_limit": "Where our DFT code holds a lanthanide's 4f shell in the core, it uses pslibrary's PAW files with an added f projector. That projector was set by agreement with VASP, so a repeat in VASP isn't wholly independent. "}, "run_times": ["melt and quench of 2 cells with the learned potential PET-MAD, 64 runs (154 atoms): 2,975 to 7,373 s each on 4 vCPUs (AMD EPYC, Intel Xeon).", "r²SCAN relaxation in our DFT code, 128 runs (154 atoms): 126 to 710 s each on 16 vCPUs (AMD EPYC, Intel Xeon).", "HSE06 single point in our DFT code, 4 runs (154 atoms): 412 to 942 s each on 16 vCPUs (AMD EPYC, Intel Xeon)."]}